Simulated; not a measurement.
{"formula": "Li3SrOsN3", "space_group": "R-3", "property": "magnetic ground state among collinear orders", "method": {"name": "r²SCAN", "program": "dft", "known_error": "On insulators without a U in our tests, it told rightly whether a magnet has a net moment or is an antiferromagnet in 124 of 135, missed measured ordered moments by 0.4 μB on average, and gave an order to 9 of 22 that really have none. Its competing phases and elements may have used any of our builds. Put on one zero, their energies agreed within 0.13 meV per atom in nine of ten, but about one magnetic run in fifty ended in another state."}, "notes": ["The moments are spins alone, and a site's is that within a sphere whose radius is about 0.4 of its atom's shortest bond.", "The values with spin–orbit coupling rest on a further run, with no atom moved and the spins started along c. All the others leave it out.", "The magnetic orders were compared without spin–orbit coupling, which is strong on Os, and can change which is lowest."], "caution": "Some of these results are doubtful; see the notes after them.", "structure": {"cell": {"a": 5.874, "c": 19.557}, "sites": [["Li", "18f", 0.0246, 0.3934, 0.3686], ["Sr", "6c", 0, 0, 0.1624], ["Os", "6c", 0, 0, 0.4387], ["N", "18f", 0.0041, 0.3072, 0.5935]], "relaxed_in": "r²SCAN", "starting_structure": "a calculated one, made by putting other elements into a structure from the Materials Project or the Crystallography Open Database and relaxing it with the learned potential PET-OMat"}, "values": {"magnetic_order": "antiferromagnetic", "kind_of_order_is_decided_in_this_method": true, "net_moment_μB_per_formula_unit": 0.0, "site_moments_μB": {"Os": [0.37, -0.37], "N": [0.07, -0.07]}, "with_spin_orbit": {"sizes_of_spin_moments_μB": {"Os": 0.36}}, "without_it_on_the_same_k_points": {"sizes_of_spin_moments_μB": {"Os": 0.37}}, "list_of_orders": [{"order": "the ground state's order (spins opposed in 2/3 of the Os–Os pairs at 5.33 Å)", "energy_meV_per_magnetic_atom": -17.4}, {"order": "spins opposed in 1/3 of the Os–Os pairs at 5.33 Å", "energy_meV_per_magnetic_atom": -16.2}, {"order": "spins opposed in all of the Os–Os pairs at 5.33 Å", "energy_meV_per_magnetic_atom": -4.4}, {"order": "parallel spins", "energy_meV_per_magnetic_atom": 0}]}, "ground_state": {"method": "r²SCAN", "program": "dft", "energy_above_hull_meV_per_atom": 20}, "notes_on_the_results": {"notes": ["By their coarse meshes of k-points, the list's energies can be several meV off.", "Spins are parallel out to 2.40 Å, and opposed in 2/3 of the Os–Os pairs at 5.34 Å and in 2/3 at 5.87 Å. The spins form alternating (110) layers, 2.9 Å apart.", "This is the lowest state found from nine collinear starts. The list's distances and energies, per Os, are from rougher runs with fewer k-points, on the structure relaxed from parallel spins. With the two compared states relaxed and with the full k-points, this state lies 17.8 meV per Os below parallel spins. The list leaves out the state without moments, which lies at +60.", "Calculated moments can open a gap as narrow as this crystal's in one that is really a metal, as r²SCAN's do in TaSe₂, though a real gap may also be wider."]}}